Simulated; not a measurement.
{"formula": "CoPt3", "space_group": "C2/m", "property": "relaxed structure and formation energy", "method": {"name": "r²SCAN", "program": "our DFT code", "known_error": "On magnetic metals in our tests, it missed measured formation enthalpies by 0.08 eV per atom and volumes by 2% on average. Its competing phases and elements may have used any of our builds. Put on one zero, their energies agreed within 0.13 meV per atom in nine of ten, but about one magnetic run in fifty ended in another state."}, "notes": ["A learned potential took the relaxation's first steps, and DFT finished it. No distortion of lower symmetry was looked for, except any that an order of spins or orbitals brings, so the crystal may be unstable against one.", "The values with spin–orbit coupling rest on a further run, with no atom moved and the spins started along c. All the others leave it out. In our tests on six compounds, our DFT code and VASP differed by 0.01 eV per atom on average in the coupling's effect on the formation energy.", "The hull is built from a list of measured and predicted phases of these elements, in the same method. Most of those were relaxed by a learned potential and then loosely by DFT, which in a few left the potential's cell as it was.", "In our tests the cohesive energies of 22 transition metals missed by 0.4 eV per atom on average, and a compound carries its elements' errors in proportion.", "The states at the Fermi level are averaged over about 0.1 eV.", "A label such as Pt1 counts that element's sites, in the structure's order.", "The formation energy is relative to ferromagnetic fcc Co (lower in r²SCAN than its usual form) and fcc Pt.", "r²SCAN puts the magnetic metals Cr, Fe and Co too low in energy beside many of their compounds, so one that has been made can seem unstable, most of all where that element is among its competing phases. In our tests, the formation energies of CoSb, Co₂P, Zr₂Co, HfCo₂, FeGe, FeSi and Cr₃Si lay about 0.1 to 0.2 eV per atom above measured ones, but those of Pt's alloys with Cr or Fe (CrPt₃, FePt, FePt₃ and Fe₃Pt) lay about as far below.", "r²SCAN can give a metal moments that are too large, or that the real one lacks, and can choose the wrong order."], "values": {"formation_energy_eV_per_atom": -0.082, "energy_above_hull_meV_per_atom": 52, "cohesive_energy_eV_per_atom": 5.52, "band_gap_eV": 0.0, "states_at_fermi_level_per_eV_per_atom": 0.97, "unenhanced_sommerfeld_coefficient_mJ_per_K2_per_mol_of_atoms": 2.28, "density_g_per_cm3": 18.48, "volume_Å3_per_atom": 14.47, "magnetic_order": "ferromagnetic", "kind_of_order_is_decided_in_this_method": true, "net_moment_μB_per_formula_unit": 3.0, "formation_energy_with_spin_orbit_eV_per_atom": -0.072, "band_gap_with_spin_orbit_eV": 0.0, "states_at_fermi_level_with_spin_orbit_per_eV_per_atom": 0.94, "dimensions_of_bonding": 3, "is_polar": false, "nearest_neighbours_Å": {"Co–Pt": 2.69, "Pt–Pt": 2.7}, "neighbours": {"Co": "10 Pt (4 at 2.69, 4 at 2.73 and 2 at 2.77 Å) and 2 Co at 2.74 Å [cuboctahedron]", "Pt1": "8 Pt (2 at 2.72, 2 at 2.74 and 4 at 2.77 Å) and 4 Co at 2.73 Å [cuboctahedron]", "Pt2": "3 Co (2 at 2.69 and 1 at 2.77 Å) and 9 Pt at 2.70 to 2.77 Å [cuboctahedron]"}, "lowest_mixture_of_other_formulas": [{"formula": "Co2Pt7", "space_group": "Fmmm", "share_of_atoms": 0.75, "formation_energy_eV_per_atom": -0.123, "structure_is_by_analogy": true}, {"formula": "CoPt2", "space_group": "I4/mmm", "share_of_atoms": 0.25, "formation_energy_eV_per_atom": -0.152, "structure_is_from": "Alexandria"}], "energy_above_that_mixture_meV_per_atom": 48}, "measured": ["Measured on Co0.25Pt0.75 (Pm-3m): saturation moment per atom 0.7 μB.", "Measured on Co0.25Pt0.75 (Pm-3m): saturation moment per atom 0.61 μB.", "Measured on CoPt3 (Pm-3m): volume 14.06 Å³/atom (diffraction)."], "structure": {"cell": {"a": 9.093, "b": 2.738, "c": 4.732, "beta": 100.57}, "sites": [["Co", "2a", 0, 0, 0], ["Pt", "2d", 0, 0.5, 0.5], ["Pt", "4i", 0.255, 0, 0.7556]], "relaxed_in": "r²SCAN", "before_relaxation": {"source": "a calculated one from the Alexandria database", "space_group": "C2/m", "cell": {"a": 9.084, "b": 2.764, "c": 4.771, "beta": 100.54}, "sites": [["Co", "2a", 0, 0, 0], ["Pt", "2d", 0, 0.5, 0.5], ["Pt", "4i", 0.2562, 0, 0.7572]]}}, "notes_on_the_results": {"notes": ["The crystal lies 52 meV per atom above another structure of this formula, a measured one (COD 1524398) in space group Pm-3m. That structure has a formation energy of −0.134 eV per atom and 14.5 Å³ per atom, and is listed with 4 atoms in its primitive cell. On its own mesh of k-points, that structure's gap is zero in r²SCAN."]}, "run_times": {"relaxation_and_ground_state": ["The learned potential PET-OMat, first guess at the structure, which DFT may not use (4 atoms): 11 s on 4 vCPUs (Intel Xeon).", "Our DFT code, r²SCAN single point, 11 runs (4 atoms): from 11 s (160 k-points, spin-polarised) to 24 s (960 k-points, spin-polarised, light settings) on 4 vCPUs, summing to 3.5 min.", "Our DFT code, r²SCAN single point, 10 runs (spin-polarised): from 7 s (8 atoms, 392 k-points, light settings) to 63 s (16 atoms, 256 k-points, light settings) on 16 vCPUs (AMD EPYC), summing to 5.5 min.", "Our DFT code, r²SCAN relaxation, 5 runs (spin-polarised): from 10 s (4 atoms, 640 k-points, 5 steps) to 63 s (8 atoms, 1,728 k-points, 4 steps) on 16 vCPUs (AMD EPYC), summing to 2.8 min.", "Our DFT code, r²SCAN single point with band energies (4 atoms, 3,456 k-points, bands at 914 k-points, spin-polarised): 29 s on 16 vCPUs (AMD EPYC).", "Our DFT code, r²SCAN single point with density of states (4 atoms, 2,940 k-points, spin-polarised): 28 s on 16 vCPUs (AMD EPYC).", "Our DFT code, r²SCAN+SOC single point with density of states (4 atoms, 2,940 k-points): 86 s on 16 vCPUs (AMD EPYC).", "Together these used 3.1 vCPU-hours."]}}